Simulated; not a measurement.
{"formula": "SrZn(CN2)2", "space_group": "Cmcm", "property": "lattice thermal conductivity", "of": {"temperature_K": 300}, "method": {"name": "harmonic phonons by finite displacements in r²SCAN", "program": "Our DFT code for the forces and phonopy 4.13 for the interpolation, with our own scripts for the force constants and sums", "known_error": "In our tests of r²SCAN, 11 of 136 crystals with a measured structure had an imaginary mode, and in 7 crystals whose lowest mode was at 20i to 73i cm⁻¹, VASP's lay within 9 cm⁻¹ of it."}, "notes": ["The remaining notes are on the crystal's structure and ground state.", "The gap in r²SCAN is typically 20 to 30% too narrow, by our tests."], "caution": "Some of these results are doubtful; see the notes after them.", "values": {"conductivity_W_per_m_K": null}, "structure": {"cell": {"a": 3.601, "b": 19.968, "c": 6.367}, "sites": [["Sr", "4c", 0, 0.3783, 0.25], ["Zn", "4c", 0, 0.1199, 0.25], ["C", "4a", 0, 0, 0], ["C", "4c", 0, 0.7289, 0.25], ["N", "4c", 0, 0.6659, 0.25], ["N", "4c", 0, 0.7889, 0.25], ["N", "8f", 0, 0.0613, 0.506]], "relaxed_in": "r²SCAN", "starting_structure": "a calculated one from the Open Quantum Materials Database"}, "ground_state": {"method": "r²SCAN", "program": "our DFT code", "energy_above_hull_meV_per_atom": 0, "magnetic_order": "none"}, "notes_on_the_results": {"notes": ["No conductivity was calculated, since the Boltzmann equation needs every phonon to be real.", "There are imaginary modes at 3 of the 6 wavevectors that were calculated. The lowest calculated mode is 43i cm⁻¹ at Γ. It has 50% of its kinetic energy on N, 31% on Sr and 17% on C, and moves the atoms mostly along c. N moves furthest. So the crystal would distort at 0 K, unless zero-point motion prevents it. Heat can make such a structure stable, which harmonic phonons can't show."]}, "run_times": {"this_property": ["Our DFT code, r²SCAN single point (16 atoms, 120 k-points): 15 s on 4 vCPUs (AMD EPYC).", "Our DFT code, r²SCAN single point, 71 runs: from 6 s (16 atoms, 120 k-points) to 42 s (32 atoms, 60 k-points) on 16 vCPUs, summing to 19 min.", "Our DFT code, r²SCAN DFPT permittivity and Born charges with their ground state (16 atoms, 40 k-points, further k-points of its own for the field's response): 15 s on 16 vCPUs (AMD EPYC).", "phonopy, phonon spectrum and thermal properties from given force constants (16 atoms): 4 s on 4 vCPUs (AMD EPYC).", "phonopy, phonon density of states from given force constants (16 atoms): 3 s on 4 vCPUs (AMD EPYC).", "Together these used 5.2 vCPU-hours."]}}